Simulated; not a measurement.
{"film": "CuAl", "face": "η₂-CuAl(001)", "precursor": "[Cu(Me-amd)]2", "co_reactants": ["AlI3", "H2"], "abbreviations": {"HMe-amd": "N,N'-dimethylacetamidine, C4H10N2", "Me-amd": "N,N'-dimethylacetamidinate, C4H9N2"}, "about": "A calculated cycle of thermal atomic layer deposition (ALD), in growth on one face of the film itself, so it says nothing of nucleation on another material. Its values are calculated, and use a measurement only where they say so. The precursor and the process may never have been tried, and volatility wasn't calculated. * marks an adsorbed species, (g) a gas and (s) a solid. Formulas show which atoms are joined, and no multiple bonds.", "caveat": "In rev-vdW-DF2's tests of this slab with Cl, CO and an adatom, a finer k-mesh than the energies' moved an energy of adsorption by up to 0.02 eV (1.6%), a wider cell (where the site was the same) by 0.01 eV (1.1%), and more held layers by 0.05 eV (3.6%), where the percentages are of those energies' mean size. The film is taken to be this form of the crystal, though it may grow in another, or be amorphous.", "series": ["Thermal ALD on η₂-CuAl(001) with AlI3 and then H2, in which the metal's precursor changes", "Thermal ALD on η₂-CuAl(001) from [Cu(Me-amd)]2, in which the co-reactant changes", "Thermal ALD from [Cu(Me-amd)]2 and AlI3 and then H2, in which the film or its face changes"], "conditions": "[Cu(Me-amd)]2 at 10 Pa for 2 s, then AlI3 at 100 Pa for 10 s, then H2 at 100 Pa for 10 s, each followed by 5 s in vacuum. Single Cu(Me-amd) units are in equilibrium with larger molecules, which are taken to land as such units with no barrier. Single AlI3 units are in equilibrium with larger molecules, which are taken to land as such units with no barrier.", "method": {"slab": "The slab was cut from the crystal at rev-vdW-DF2's lattice (a = 12.064, b = 4.085, c = 6.914 Å), and is 11.3 Å thick, with its lowest 70% of atoms held and Al and Cu outermost. That cell is monoclinic, with β = 124.9°. In rev-vdW-DF2 it had the lowest surface energy of 43 endings of 6 low-index faces that aren't polar, each in its smallest cell, at chemical potentials midway between those of the film's equilibria with its two neighbouring solids.", "dft": "Plane-wave PAW DFT in our DFT code. Each adsorbed fragment and each step was calculated alone on a slab about 11 to 14 Å wide. Learned potentials proposed poses and paths, and rev-vdW-DF2 gave the structures and the adsorbates' harmonic vibrations. r²SCAN+rVV10, optB88-vdW and RPBE are single points on those. optB88-vdW is close kin to rev-vdW-DF2, so their agreement shows little. RPBE has no dispersion, and can leave a molecule unbound on those structures, which acts as a false barrier to its landing, so its kinetics means little for bulky precursors.", "network": "The steps were listed by rule: the loss of each ligand, the scissions of small fragments, chosen transfers of H and of ligands, and the ways to volatile products. A step outside that list may be faster. A metal complex or silane that any of our cycles doses is taken only in the pose in which it lands, even where a step makes it on the face. Some have a form that is lower by 0.2 to about 2 eV, so such a step can be far too slow. A larger ligand breaks down only by the one or two routes that a rough search with the learned potential PET-MAD found easiest, and takes H in one order. That choice matters: for one Ru precursor, adding other cycles' carbon fragments cut the growth 7 to 600 times, and the precursor's own deposition thousands of times. The co-reactant by itself runs on all this cycle's steps, which depend on the precursor's ligands, so its own deposit, and whether growth counts as self-limited, can differ greatly between cycles on one face.", "rates": "Harmonic transition-state theory, on the adsorbates' own modes less a saddle's lowest, with those under 50 cm⁻¹ raised to that, and ideal gases with their full entropy. There's no tunnelling, and equivalent paths count once. Diffusion and a molecule's landing in its adsorbed state are assumed to have no barrier. An atom joins or leaves a solid, with no barrier, as a bare adatom. On a flat face a lone one usually lies well above the solid, so the last ligand may leave more easily at a real step or island. A metal atom can also do so with one of the face's O, as at a kink, and in a further run with one halogen. Either can give etching, which may or may not be real. Where DFT's layers of a compound film's own elements, or of Al or Zn, gather into islands, atoms also pass straight between those and the solids, which can speed etching as well as growth, though a step's values are a lone adatom's. Other atoms first have to leave theirs.", "simulation": "Our own mean-field rate equations, with 15 sites a nm² and nothing fitted to measurements, ran from the clean face for up to 100 cycles. Residues can go on building up for thousands, so even a growth that isn't marked as still changing may later fall, or stop. By-products never return, one with a metal, Si or B but no C or H leaves no faster than its vapour pressure in that functional allows (where it isn't also a reactant, and the calculated solids and 100 Pa of O2 can make it up; RPBE's is often many powers of ten above the others', and can give false etching), and the face keeps its structure. In a cycle, residues stay on top and block the face, and a solid that their chemical potentials favour is only noted. The precursor was also run by itself, on the steps that all its cycles on this face share, and once more with its metal's carbides, nitrides, oxides and phosphides free to grow and one atomic layer of the film within reach. Any carbon of its own can also become graphite, with no barrier, in a third such run, and in no other. In those three its own O, and its N except on a nitride, are crowded as its other fragments are. No other solid has a surface of its own, so the model can miss the growth of an oxide that ends a real window. The cycles ended sooner only where they repeated exactly, or were very slow to integrate. Any others are marked as still changing if their deposit varied by over 5% plus 0.005 atoms a nm² in the last 30, unless they swing. A swing's mean can depend on the time steps. The metal and each calculated compound of the film's two elements can grow, with no barrier to nucleation or to mixing, though a bare metal atom reaches a compound only through its pure solid, and one atomic layer of the earlier film can react in each cycle, or in the whole of a reactant's run by itself. Many windows rest on that depth. Bare foreign adatoms that are under 1e-20 a site name no solid, unless the face also holds islands of them, or bare carbon chains.", "crowding": "A fragment's binding weakens as in DFT's layers of it, or of one with the same two or more atoms other than H, and steeply beyond the densest, which a small cell can make too sharp for a large ligand. Any other, and NH3, is raised by the layer's spreading pressure times its van der Waals footprint, and if it's volatile by at most its binding. Any attraction in DFT's layers is left out, unless single atoms gather into islands. A gas with a calculated vapour pressure counts as volatile above 1e-4 Pa, a sharp switch that can itself start or stop the growth. Only this cycle's own layers lend their curves, so another cycle on this face may crowd the same fragment differently. A molecule that may lie on top of the layer takes almost no room, so one that evaporates slowly can pile up past a layer. A metal complex's saddle is raised as its reactants are, and any other by the mean of its two sides. There are no hydrogen bonds between unlike species, so NH3 and H2O are hindered too much. In 5678 of our rev-vdW-DF2 calculations of a fragment or a saddle in a layer of another, made after this rule was chosen, the mean rise was 0.52 eV, and 0.80 eV by this rule, whose mean error was 0.50 eV (77% of the rises' mean size). 40% of those layers were of O, CO, Cl or F, and 75% on pure metals. A full layer can jam, since a step's products need their whole size in it, which can give a false lack of growth. Growth can be very sensitive to those sizes: making one residue 7% smaller cut one cycle's a hundredfold, and giving fragments that differ only in H their own sizes, in place of one, moved some onsets by over 200 K, in several functionals alike. The model also assumes that H crowds only H, that bare metal atoms crowd only each other, that a co-reactant's own O, N, halogen, Si, B, Al or Zn species crowd only each other (but for O beside a halide or oxide precursor), and that all the rest crowd each other. In DFT's layers those groups do crowd each other. The assumption stands in for a real layer's defects and for reactions on top of it, so the groups' amounts can add up to more than a real face holds. One further run has a single group. Where a layer was calculated in two cells, and its lone fragment binds more strongly in the wider one than in the narrower, that gain is left out, as is any smaller repulsion."}, "checks_against_measurements": ["This model missed our pass mark against published processes (70% of each outcome right, and temperatures within 50 K, better than guessing their median and 75% in order). So did an earlier version, whose cases guided its changes. It ran at its own doses, on flat faces, and is fitted to no case, but wasn't built blind to any. Growth counted, self-limited or not, at any temperature that the paper tried, unless one foreign solid stayed favoured. The figures are rev-vdW-DF2's. Its new cases are too few for a pass. Of 6 processes that grew the metal, it grew it in 3, but all of those are just old cases with one more dose. In 6 that grew an oxide or a nitride, it grew no metal, but nothing else either. For 7 precursors, its temperatures of decomposition were a mean 219 K from the published ones (42% of the absolute temperature; +162 K with its sign), or 120 K (23%; +40 K) if their carbon can become graphite, against 85 K for guessing their median. Many of the published ones are only upper bounds, and one is disputed. On the old cases, which are no test of the changes, it grew the metal in 19 of the 24 that did (RPBE in 4, and rev-vdW-DF2 in 2 if every adsorbate crowds every other), and wrongly in 3 of the 11 that didn't. It was off by 78 K (16%; +58 K) in 18 lowest reported temperatures of growth, against 47 K for guessing, and by 267 K (50%; +255 K) in 8 of decomposition, or 126 K (24%; +37 K) with graphite, against 86 K. Temperatures outside 50 to 650 °C count as those ends, and without graphite 9 of the 15 precursors didn't decompose below 650 °C. Most of the processes that grew the metal burn the ligands of Ru, Rh or Ir, and none confirms the model's growth from a chloride, or of a silicide or an aluminide.", "The model also missed our pass mark on published processes for Co, Cu, Ni, Pt, W and four nitrides, with no silicide or aluminide among them. They were listed beforehand, but the model was then changed after runs on closely related cycles, and a few weren't calculated. In rev-vdW-DF2 it grew the metal in 13 of 15 that did (7 if every adsorbate crowds every other, and 4 in RPBE), though two of those were only a Cu precursor's own decomposition. The count stayed at 13 until more of nitrogen's steps were added, which made it 14, but that came after these results had been seen, so the gain is no test. It grew the metal in just 2 of 12 more that had been set aside as poorer tests. It grew a conducting nitride in 2 of 10 that did, and only from 450 °C. Of 28 that gave an oxide, another nitride or nothing, it wrongly grew the conductor in 11 (4 with that crowding), and nothing in 14. With O₂ or O₃ as the only co-reactant, all 12 processes of Co, Cu, Ni and W really gave oxides, but it gave the metal in 7. It was off by a mean 122 K (23% of the absolute temperature; +89 K with its sign) in 11 lowest reported temperatures of growth, most of all on the nitrides, against 79 K for guessing their median. In 11 temperatures of decomposition, many only bounds and none on Cu or Ni, it was off by 264 K (51%; +264 K), or 135 K (26%; +84 K) with graphite, against 66 K. Those figures count as 650 °C the 2 that didn't grow below that, and the 7 that didn't decompose (1 with graphite).", "Against the tabulated enthalpies of 26 whole reactions of 12 precursors (halides, carbonyls and RuO₄), for each molecule of precursor, the mean absolute error was 1.57 eV (47% of the mean size) in rev-vdW-DF2, 1.59 (47%) in r²SCAN+rVV10, 1.94 (57%) in optB88-vdW and 1.76 (52%) in RPBE. Every one was too far uphill in every method, so the methods' spread doesn't show this error. VASP repeated three of them in all but RPBE, and was a further 0.05 to 0.36 eV uphill (2% to 13% of the error). In rev-vdW-DF2, 93 differences between them of over 0.3 eV (5.1 on average) were 15% off, and 95% had the right sign. So rev-vdW-DF2 missed our pass mark (0.5 eV and 15%). For 3 that burn two precursors' ligands, the mean absolute error was 5.53 eV (8.9% of the mean size) in rev-vdW-DF2, 4.46 (7.1%) in r²SCAN+rVV10, 5.67 (9.1%) in optB88-vdW and 4.88 (7.8%) in RPBE. So rev-vdW-DF2 missed our pass mark (the same).", "Against 15 barriers of small molecules on Ru, Rh, Ir and NiAl, derived from measurements (three are those of functionals that match molecular beams, one of them RPBE), the mean absolute error was 0.41 eV (46% of the mean size) in rev-vdW-DF2, 0.50 (55%) in r²SCAN+rVV10, 0.35 (39%) in optB88-vdW and 0.16 (18%) in RPBE. On average rev-vdW-DF2 put the 7 from the gas 0.56 eV (77%) too low, the 5 splittings on the surface 0.29 eV (31%) too low and the 3 recombinations 0.28 eV (22%) too high. In rev-vdW-DF2, 29 differences between them of over 0.2 eV (0.87 on average) were 58% off, and 86% had the right sign. So rev-vdW-DF2 missed our pass mark (0.2 eV and 25%, with differences under 50% off and 85% right in sign). RPBE met it. Trends between faces are barely tested. No measured case had a halogen, a precursor or a large ligand, or was on Mo or a silicide.", "Against 9 binding energies of H, O and small molecules on Ru, Rh and Ir, derived from measurements, the mean absolute error was 0.33 eV (29% of the mean size) in rev-vdW-DF2, 0.49 (43%) in r²SCAN+rVV10, 0.33 (29%) in optB88-vdW and 0.29 (25%) in RPBE. In rev-vdW-DF2, all of them were too strong. RPBE's error is mostly that of NH₃ and two alkanes, which it binds too weakly or not at all. In rev-vdW-DF2, 7 differences between them of over 0.2 eV (0.61 on average) were 25% off, and 100% had the right sign. So rev-vdW-DF2 missed our pass mark (0.2 eV and 25%, with differences under 50% off and 85% right in sign). Trends between faces are barely tested. No measured case had a halogen, a precursor or a large ligand, or was on Mo or a compound."], "this_network": {"fragments": 72, "steps": {"with a saddle": 105, "with an estimated top": 1, "dropped, since a fragment of theirs falls apart by itself": 1}, "layers": 15}, "how_steps_are_given": "Each functional's list is the reaction energy and the barrier (electronic, in eV), and log10 of the rate constant per second at 200, 300 and 400 °C. All are for the bare face, and count from reactants that lie apart, so crowding changes them. A rate is the constant times each reactant's coverage, and a landing's is for one site at its dose's pressure. The bonds and the prefactor are rev-vdW-DF2's, and the prefactor goes with the electronic barrier at 300 °C. The lists of fastest steps rank only scissions, chosen transfers and desorption, and not additions or most other reverse steps, which may be faster.", "cycle": {"simulation": "rev-vdW-DF2's at 200 °C", "outcome": "self-limited growth, off the film's composition, with solid C favoured", "its last cycle's balance for each Cu atom, to two figures, without traces but with side reactions, which an endless supply of gas can make huge": "0.5 [Cu(Me-amd)]2(g) + 0.075 AlI3(g) → Cu(s) + 0.075 Al(Me-amd)I2(g) + 0.9 CH3NCCH2(g) + 0.88 HCN(g) + 1.3 H2(g)", "route": "One closed route along that cycle's net flows, for one unit of Cu. Others run beside it, so its net reaction needn't be the balance. On balance this route takes up no AlI3 and H2.", "net": {"reaction": "1/2 [Cu(Me-amd)]2(g) → Cu(s) + CH3NCCH2(g) + HCN(g) + 3/2 H2(g)", "electronic energy, and free energy at 200, 300 and 400 °C with each gas at 1 bar, in eV": {"rev-vdW-DF2": [3.08, 0.41, -0.04, -0.5], "r²SCAN+rVV10": [3.26, 0.59, 0.14, -0.32], "optB88-vdW": [3.01, 0.34, -0.11, -0.57], "RPBE": [2.56, -0.11, -0.56, -1.02]}, "agreement": "The functionals disagree on the sign at 300 °C, where they differ by up to 0.70 eV, or 329% of its mean size.", "by_other_methods": {"about": "Enthalpy at 298 K, partly from measurement. The gases and the solid's free atoms are in each method, in Gaussians, with rev-vdW-DF2's vibrations. The atoms condense by their elements' measured enthalpies of sublimation (CRC Handbook, 2000), and a compound forms from its elements in rev-vdW-DF2. It has no spin–orbit coupling, whose lowering of a heavy atom would put deposition further downhill. No rate or simulation uses it. Against the tabulated enthalpies of 12 reductions of gaseous halides and oxides by H₂, the mean absolute error was 0.46 eV (20% of the mean size) in ωB97M-V, 0.55 (23%) in ωB97M(2) and 0.35 (15%) in CCSD(T). So ωB97M-V missed our pass mark (0.5 eV and 15%). On the 26 reactions by which the slabs' methods were checked, the mean absolute error was 0.72 eV (21% of the mean size) in ωB97M-V, 0.85 (25%) in ωB97M(2) and 0.32 (9.4%) in CCSD(T). On the 3 that burn ligands, the mean absolute error was 1.68 eV (2.7% of the mean size) in ωB97M-V, 1.68 (2.7%) in ωB97M(2) and 0.32 (2.1%) in CCSD(T) (on the 1 that gave a value). No scored case had Rh or Ir.", "enthalpy_at_25_°C_eV": {"CCSD(T)": 2.96, "ωB97M-V": 2.66, "ωB97M(2)": 2.96}}}, "doses": [{"dose": "[Cu(Me-amd)]2", "sum": "1/2 [Cu(Me-amd)]2(g) + CH3NCCH2* → Cu(s) + Me-amd* + CH3NCCH2(g)", "steps": [{"step": "[Cu(Me-amd)]2(g) → 2 Cu(Me-amd)*", "times": "1/2", "rev-vdW-DF2": [-4.49, 0.0, 3.7, 3.6, 3.6], "r²SCAN+rVV10": [-4.95, 0.0, 3.7, 3.6, 3.6], "optB88-vdW": [-4.64, 0.0, 3.7, 3.6, 3.6], "RPBE": [-2.26, 0.0, 3.7, 3.6, 3.6]}, {"step": "Cu(Me-amd)* → Cu* + Me-amd*", "rev-vdW-DF2": [-0.32, 0.45, 7.9, 8.8, 9.4], "r²SCAN+rVV10": [-0.12, 0.68, 5.6, 6.8, 7.7], "optB88-vdW": [-0.41, 0.37, 8.8, 9.5, 10.0], "RPBE": [-0.51, 0.34, 9.2, 9.8, 10.2], "bonds_at_the_saddle": "Cu–N 3.02 Å", "log10_prefactor": 12.8}, {"step": "CH3NCCH2* → CH3NCCH2(g)", "rev-vdW-DF2": [2.78, 2.78, -9.8, -4.8, -1.3], "r²SCAN+rVV10": [2.88, 2.88, -10.9, -5.7, -2.0], "optB88-vdW": [2.91, 2.91, -11.1, -5.9, -2.2], "RPBE": [1.81, 1.81, 0.6, 3.8, 6.0], "log10_prefactor": 19.7}, {"step": "Cu* → Cu(s)", "reaction_energy_eV": {"rev-vdW-DF2": -0.56, "r²SCAN+rVV10": -0.84, "optB88-vdW": -0.5, "RPBE": -0.47}}]}, {"dose": "AlI3", "sum": "Me-amd* → CH3NCCH2* + HCN(g) + 3/2 H2(g)", "steps": [{"step": "Me-amd* → CH3CNCH3* + CH3N*", "rev-vdW-DF2": [0.45, 1.28, 0.0, 2.2, 3.8], "r²SCAN+rVV10": [0.7, 1.46, -1.9, 0.6, 2.4], "optB88-vdW": [0.3, 1.21, 0.7, 2.8, 4.3], "RPBE": [0.44, 1.55, -2.9, -0.2, 1.8], "bonds_at_the_saddle": "N–C 2.02 Å", "log10_prefactor": 13.4}, {"step": "CH3CNCH3* → CH3NCCH2* + H*", "rev-vdW-DF2": [0.12, 1.11, 2.0, 3.8, 5.1], "r²SCAN+rVV10": [0.21, 1.27, 0.4, 2.4, 3.9], "optB88-vdW": [0.04, 1.08, 2.4, 4.1, 5.3], "RPBE": [0.32, 1.3, 0.0, 2.1, 3.6], "bonds_at_the_saddle": "C–H 1.73 Å", "log10_prefactor": 13.6}, {"step": "CH3N* → CH2N* + H*", "rev-vdW-DF2": [0.23, 0.37, 9.6, 10.1, 10.4], "r²SCAN+rVV10": [0.25, 0.38, 9.5, 10.0, 10.4], "optB88-vdW": [0.18, 0.36, 9.7, 10.2, 10.5], "RPBE": [0.18, 0.45, 8.8, 9.4, 9.9], "bonds_at_the_saddle": "C–H 1.73 Å", "log10_prefactor": 13.3}, {"step": "CH2N* → HCN* + H*", "rev-vdW-DF2": [0.61, 1.25, 1.4, 3.4, 4.8], "r²SCAN+rVV10": [0.72, 1.42, -0.4, 2.0, 3.6], "optB88-vdW": [0.51, 1.23, 1.6, 3.6, 5.0], "RPBE": [0.66, 1.38, 0.0, 2.3, 3.9], "bonds_at_the_saddle": "C–H 1.53 Å", "log10_prefactor": 14.4}, {"step": "HCN* → HCN(g)", "rev-vdW-DF2": [1.39, 1.39, 2.2, 4.6, 6.4], "r²SCAN+rVV10": [1.35, 1.35, 2.6, 5.0, 6.7], "optB88-vdW": [1.5, 1.5, 1.0, 3.7, 5.6], "RPBE": [0.89, 0.89, 7.5, 9.0, 10.1], "log10_prefactor": 16.9}, {"step": "2 H* → H2*", "times": "3/2", "rev-vdW-DF2": [0.36, 0.85, 4.6, 6.1, 7.2], "r²SCAN+rVV10": [0.34, 0.98, 3.3, 5.0, 6.2], "optB88-vdW": [0.46, 0.93, 3.8, 5.4, 6.6], "RPBE": [0.26, 0.89, 4.3, 5.8, 6.9], "bonds_at_the_saddle": "H–H 0.97 Å", "log10_prefactor": 13.6}, {"step": "H2* → H2(g)", "times": "3/2", "rev-vdW-DF2": [0.05, 0.05, 12.0, 12.0, 11.9], "r²SCAN+rVV10": [0.05, 0.05, 12.1, 12.0, 11.9], "optB88-vdW": [0.06, 0.06, 11.9, 11.9, 11.8], "RPBE": [-0.01, 0.0, 12.7, 12.5, 12.4], "log10_prefactor": 12.4}]}]}, "competing_reactions": {"fastest_steps_of_each_reactant_and_ligand": {"Cu(Me-amd)*": [{"step": "Cu(Me-amd)* → Cu* + Me-amd*", "values": "as above"}, {"step": "Cu(Me-amd)* → Cu(CH3NC(CH3)NCH2)* + H*", "rev-vdW-DF2": [0.0, 1.53, -1.8, 0.8, 2.6], "r²SCAN+rVV10": [0.11, 1.62, -2.7, 0.0, 2.0], "optB88-vdW": [-0.08, 1.48, -1.2, 1.3, 3.0], "RPBE": [0.13, 1.39, -0.3, 2.0, 3.7], "bonds_at_the_saddle": "C–H 2.39 Å", "log10_prefactor": 14.3}, {"step": "Cu(Me-amd)* + H* → Cu* + HMe-amd*", "note": "Its top is the highest of several saddles.", "rev-vdW-DF2": [0.13, 1.39, -3.3, -0.6, 1.3], "r²SCAN+rVV10": [0.39, 1.58, -5.3, -2.3, -0.1], "optB88-vdW": [0.08, 1.46, -4.1, -1.2, 0.8], "RPBE": [0.16, 1.42, -3.6, -0.8, 1.1], "bonds_at_the_saddle": "Cu–N 2.35 Å, N–H 1.08 Å", "log10_prefactor": 11.7}, {"step": "Cu(Me-amd)* → Cu(Me-amd)(g)", "rev-vdW-DF2": [4.51, 4.51, -26.9, -18.8, -13.1], "r²SCAN+rVV10": [4.96, 4.96, -31.8, -22.8, -16.5], "optB88-vdW": [4.6, 4.6, -27.9, -19.6, -13.8], "RPBE": [3.09, 3.09, -11.8, -6.3, -2.4], "log10_prefactor": 20.9}], "AlI3*": [{"step": "AlI3* → AlI2* + I*", "rev-vdW-DF2": [-0.08, 0.15, 11.2, 11.5, 11.7], "r²SCAN+rVV10": [-0.01, 0.35, 9.0, 9.7, 10.1], "optB88-vdW": [-0.06, 0.13, 11.4, 11.6, 11.8], "RPBE": [0.0, 0.36, 9.0, 9.7, 10.1], "bonds_at_the_saddle": "Al–I 3.65 Å", "log10_prefactor": 12.8}, {"step": "AlI3* → AlI3(g)", "rev-vdW-DF2": [2.52, 2.52, -8.8, -4.3, -1.2], "r²SCAN+rVV10": [2.61, 2.61, -9.8, -5.2, -1.9], "optB88-vdW": [2.61, 2.61, -9.8, -5.1, -1.9], "RPBE": [1.45, 1.45, 2.6, 5.0, 6.8], "log10_prefactor": 17.8}], "H2*": [{"step": "H2* → H2(g)", "values": "as above"}, {"step": "H2* → 2 H*", "rev-vdW-DF2": [-0.36, 0.49, 6.2, 6.9, 7.3], "r²SCAN+rVV10": [-0.34, 0.64, 4.6, 5.6, 6.2], "optB88-vdW": [-0.46, 0.47, 6.5, 7.1, 7.5], "RPBE": [-0.26, 0.63, 4.7, 5.7, 6.3], "bonds_at_the_saddle": "H–H 0.97 Å", "log10_prefactor": 11.2}], "Me-amd*": [{"step": "Me-amd* → CH3CNCH3* + CH3N*", "values": "as above"}, {"step": "Me-amd* → CH3NC(CH3)NCH2* + H*", "rev-vdW-DF2": [0.19, 1.68, -3.4, -0.6, 1.3], "r²SCAN+rVV10": [0.35, 1.77, -4.4, -1.4, 0.7], "optB88-vdW": [0.09, 1.75, -4.2, -1.2, 0.8], "RPBE": [0.31, 1.86, -5.3, -2.2, 0.0], "bonds_at_the_saddle": "C–H 1.61 Å", "log10_prefactor": 14.1}]}, "the_precursor_alone": {"about": "One dose and purge of the precursor on the clean face at 400 °C, in rev-vdW-DF2's simulation.", "gases_given_off_less_taken_up_per_nm2": {"HCN(g)": 600, "CH3CHNCH3(g)": 580, "H2(g)": 380, "[Cu(Me-amd)]2(g)": -380, "CH3NC(CH3)NCH2(g)": 150, "HMe-amd(g)": 20, "CH3NCCH2(g)": 14}, "left_on_each_nm2": {"Cu*": 8.2, "CHCN*": 2.5, "C*": 1.4, "C2*": 0.15}, "one_of_its_routes": "[Cu(Me-amd)]2(g) → 2 Cu(s) + 2 CH3CHNCH3(g) + 2 HCN(g) + H2(g)", "steps": [{"step": "[Cu(Me-amd)]2(g) → 2 Cu(Me-amd)*", "values": "as above"}, {"step": "Cu(Me-amd)* → Cu* + Me-amd*", "times": "2", "values": "as above"}, {"step": "Me-amd* → CH3CNCH3* + CH3N*", "times": "2", "values": "as above"}, {"step": "CH3N* → CH2N* + H*", "times": "2", "values": "as above"}, {"step": "CH2N* → HCN* + H*", "times": "2", "values": "as above"}, {"step": "CH3CNCH3* + H* → CH3CHNCH3*", "times": "2", "rev-vdW-DF2": [-0.15, 0.35, 8.7, 9.3, 9.7], "r²SCAN+rVV10": [-0.1, 0.39, 8.3, 9.0, 9.4], "optB88-vdW": [-0.11, 0.4, 8.2, 8.9, 9.3], "RPBE": [0.02, 0.44, 7.7, 8.5, 9.0], "bonds_at_the_saddle": "C–H 1.58 Å", "log10_prefactor": 12.4}, {"step": "CH3CHNCH3* → CH3CHNCH3(g)", "times": "2", "rev-vdW-DF2": [1.81, 1.81, -0.2, 3.0, 5.3], "r²SCAN+rVV10": [1.8, 1.8, -0.1, 3.1, 5.3], "optB88-vdW": [1.96, 1.96, -1.8, 1.7, 4.1], "RPBE": [0.78, 0.78, 10.7, 12.0, 12.9], "log10_prefactor": 18.9}, {"step": "HCN* → HCN(g)", "times": "2", "values": "as above"}, {"step": "2 H* → H2*", "values": "as above"}, {"step": "H2* → H2(g)", "values": "as above"}, {"step": "Cu* → Cu(s)", "times": "2", "values": "as above"}]}, "by_thermodynamics": {"about": "Each reactant's most favourable overall reaction by itself or with the film, whatever its rate, among the calculated solids and this network's gases, by rev-vdW-DF2's free energy at 300 °C.", "[Cu(Me-amd)]2": {"reaction": "86/5 CuAl(s) + [Cu(Me-amd)]2(g) → 32/15 Cu9Al4(s) + 7/6 Al4C3(s) + 4 AlN(s) + 9/2 CH4(g)", "electronic energy, and free energy at 200, 300 and 400 °C with each gas at 1 bar, in eV": {"rev-vdW-DF2": [-15.79, -17.85, -18.17, -18.5], "r²SCAN+rVV10": [-17.52, -19.59, -19.9, -20.24], "optB88-vdW": [-17.01, -19.07, -19.39, -19.72], "RPBE": [-13.17, -15.23, -15.55, -15.88]}, "agreement": "The functionals agree on the sign at 300 °C, where they differ by up to 4.35 eV, or 24% of its mean size."}, "AlI3": "none", "H2": "none"}, "decomposition_in_the_gas": {"method": "Single points in Gaussian bases in our DFT code, on PBE0-D3(BJ) structures, for the single steps that a search with the learned potential OrbMol-v2 found likeliest. Saddles have transition-state theory's rates, and bonds that break without one a ceiling, from rejoining at every collision. The rates are for 10 Pa of the vapour in 100 Pa of N2, and are forward ones alone, so less is lost where the products rejoin. Surfaces, chains and routes of several steps aren't counted, and can be far faster. Against 5 measured rates of silanes' and aluminium alkyls' eliminations at high pressure, the rates were off by a mean factor of 18.1 in ωB97M-V, 19.8 in PBE0-D3(BJ) and 86.0 in r²SCAN-D4. As free-energy barriers, in ωB97M-V, 8 differences between them of over 0.2 eV (0.68 on average) were 29% off, and 100% had the right sign. So ωB97M-V missed our pass mark (tenfold, with differences under 50% off and 85% right in sign). No transition metal's rate was checked, nor the slowing at low pressure. These rates aren't in the simulation.", "[Cu(Me-amd)]2": {"fastest_at_400_°C": "Cu(Me-amd) → CuH + CH3NC(CH3)NCH2", "doubts": ["These are the rates of the route through single Cu(Me-amd) alone, and neither the vapour's rate nor a ceiling on it: at 300 °C it's mostly oligomers, which may decompose far faster by themselves."], "log10 of the calculated channels' forward rate per second at 200, 300 and 400 °C": {"ωB97M-V": [-14.0, -7.5, -3.3], "PBE0-D3(BJ)": [-16.1, -9.0, -4.3], "r²SCAN-D4": [-18.1, -10.8, -6.0], "ωB97M(2)": [-18.1, -10.6, -5.7], "CCSD(T)": [-17.8, -10.3, -5.5]}, "notes_on_the_results": {"doubts": ["The splitting of Cu2(Me-amd)2 isn't counted as decomposition. In ωB97M-V, under 0.1% of the formula units in 10 Pa are single Cu(Me-amd) at 100 °C, and under 0.1% at 400 °C. The total lacks their reactions with each other, and the oligomers' own channels."]}}, "AlI3": {"fastest_at_400_°C": "AlI3 → AlI2 + I", "log10 of a ceiling on the calculated channels' forward rate per second at 200, 300 and 400 °C": {"ωB97M-V": [-21.0, -15.3, -11.3], "PBE0-D3(BJ)": [-20.9, -15.2, -11.2], "r²SCAN-D4": [-20.4, -14.8, -10.9], "ωB97M(2)": [-22.0, -16.1, -12.0], "CCSD(T)": [-21.9, -16.1, -12.0]}, "notes_on_the_results": {"doubts": ["The splitting of Al2I6 isn't counted as decomposition. In ωB97M-V, 14.1% of the formula units in 10 Pa are single AlI3 at 100 °C, and 100% at 400 °C. The total lacks their reactions with each other, and the oligomers' own channels."]}}, "H2": {"fastest_at_400_°C": "H2 → 2 H", "log10 of a ceiling on the calculated channels' forward rate per second at 200, 300 and 400 °C": {"ωB97M-V": [-39.8, -31.6, -25.8], "PBE0-D3(BJ)": [-38.0, -30.1, -24.5], "r²SCAN-D4": [-39.4, -31.3, -25.6], "ωB97M(2)": [-39.8, -31.6, -25.8], "CCSD(T)": [-40.2, -31.9, -26.1]}}}}, "simulated_growth": {"about": "Simulated every 25 °C. Growth is the metal's atoms a nm² in the last cycle, and counts from 0.15. It's unlimited, as in chemical vapour deposition, if it's over 30 or if a dose of the precursor by itself still deposits over a quarter as much after 200 to 1,900 s of it, on the shared steps, which lack any traps or routes that this cycle's add. That deposit may then still be changing, by tenfold or more. What one reactant deposits otherwise is named at about that share, and etching is a net loss of the metal. Such rates assume an endless supply of gas. Self-limited growth needn't be saturated, since the cycle may clear the residues that stop a reactant by itself. A window is where growth is self-limited, the metal's share of the deposit is within 9 at.% of the film's, the precursor doesn't go on depositing with its residues, and no foreign solid is named. One is named only if it's favoured at the end of every dose (in unlimited growth, of the precursor's), among the elements and the incomplete set of compounds, nearly all binary, that were calculated. The face also has to hold over one atom a nm² of each of its foreign elements, even if only in whole ligands, so a solid may be favoured within a window too. Of several, the one that gains most for each of its atoms is named, though another may be more stable. Wherever growth passed those tests as self-limited, up to five cycles were also run with the precursor's dose 100 times as long, and likewise with that of any co-reactant with Al or Zn. The precursor's part of a deposit is its metal, and that co-reactant's is all the rest. Unless that part was then under 4.5 atoms a nm², or under 7.5 times the usual growth, whole runs followed with the dose 10 and 100 times as long, and one that swings gives its mean. A rise from one length to the next is steep if each usual dose's length adds over 0.15 atoms a nm², and over a quarter of the usual growth. Growth doesn't count as self-limited where that part passes 45 atoms a nm² (80 for the precursor on a metal, with a co-reactant of Si or B, or with one of Al or Zn where the precursor alone deposits under 0.15) with or after a steep rise, even if it then levels off. Where the hundredfold dose gave under 45, but over 13.5 and over 22.5 times the usual growth, a dose 1,000 times as long was run too, which counts only if its own rise is steep. All those runs start from the clean face, which a longer dose can poison sooner, so a rise can be missed. The amounts are given up to 400 °C, and not for the further runs. All four functionals put every checked deposition from a halide, a carbonyl or RuO4 too far uphill, by about half of its enthalpy's mean size, so a lack of growth, or etching, may be false even where they agree.", "doubt": "Any metal from the precursor by itself grows at this compound face's rates, though it would soon cover the face, so such growth may be false. At 350 to 375 °C in r²SCAN+rVV10 the deposit rises in step with the precursor's dose, though the precursor alone deposits almost nothing. That run has only the shared steps, and may crowd the precursor's own O, N or Si differently, so either result may be false. As the precursor lands, a ligand already lets go of much of its hold on the metal, so its binding includes that, and its first barriers aren't those of the whole molecule. Whether a search finds such a form is partly chance, and can make similar precursors' binding differ by over 2 eV. The precursor's carbon has no sink in the model's main runs, so any that stays shuts the face, and limits the growth by assumption. A lack of deposition by the precursor alone, or a window's upper end, is therefore no sign that it's stable. In the other limit, if its carbon can also become graphite with no barrier, which may be too easy, the precursor alone first goes on depositing at 225 °C in rev-vdW-DF2. Only bare C atoms and chains become graphite, so any other fragments can jam the face, and delay that by over 100 K. Growth counts as self-limited at 325 °C in r²SCAN+rVV10, though it's unlimited at a lower temperature. Only thresholds tell the two apart, so it may still rise in step with the dose. ", "rev-vdW-DF2": {"outcomes": {"50 to 75 °C": "no growth of CuAl", "100 to 150 °C": "no growth of CuAl, with solid C favoured", "175 to 200 °C": "self-limited growth, off the film's composition, with solid C favoured", "225 °C": "unlimited growth, off the film's composition, with solid C favoured", "250 to 300 °C": "no growth of CuAl, with solid C favoured", "325 to 350 °C": "unlimited growth, off the film's composition, with solid C favoured", "375 °C": "growth, off the film's composition, with solid C favoured; the deposit rises steeply with a longer dose of [Cu(Me-amd)]2, to several layers", "400 to 600 °C": "unlimited growth, off the film's composition, with solid C favoured", "625 °C": "the equations couldn't be integrated", "650 °C": "unlimited growth, off the film's composition, with solid C favoured"}, "°C": [100, 150, 200, 250, 300, 350, 400], "Cu in a cycle": [0, 0.096, 2.5, 0.035, 0.092, 0.73, 110], "Al in a cycle": [0, 0, 0, 0, 0, 0, 0], "Cu from the precursor alone, with no sink for its carbon": [0, 0, 0.07, 0.029, 0.022, 0.36, 24], "Cu from the precursor alone, if its residues can form solids, and its carbon graphite, with no barrier": [0, 0, 0.07, 0.03, 0.022, 0.26, 34], "atoms a nm² in a cycle with longer doses of [Cu(Me-amd)]2": {"375 °C": {"times as long": [1, 10, 100], "Cu": [7.6, 410, 24000]}}, "still_changing_in_the_last_cycle": "225 °C", "earlier_cycles_that_did_grow_where_the_last_doesn't,_if_ten_or_more": {"100 °C": 15, "125 °C": 15, "150 °C": 15, "250 °C": 15, "275 °C": 14, "300 °C": 13}, "C left in broken ligands by its first dose": [0, 0, 0.0057, 9.6, 8.3, 7.5, 6.7], "at_150_°C_where_the_cycles_give_no_growth": {"left_on_each_nm2": {"Cu*": 8.1, "I*": 7.3, "Me-amd*": 3.0}, "most_limiting_step": "2 I* → I2(g), in the dose and purge of AlI3. Its barrier on the bare face is 3.84 eV. Made ten times faster both ways, it raises the growth a few cycles later from 0.096 to 0.3, the most of 6 tried that pile up no residue. Over the last 20 of 200 more cycles the mean growth is 0.3 with that haste, and 0.096 without."}}, "r²SCAN+rVV10": {"outcomes": {"50 to 75 °C": "no growth of CuAl", "100 to 125 °C": "no growth of CuAl, with solid AlN favoured", "150 to 175 °C": "no growth of CuAl, with solid C favoured", "200 to 250 °C": "self-limited growth, off the film's composition, with solid C favoured", "275 to 300 °C": "unlimited growth, off the film's composition, with solid C favoured", "325 °C": "self-limited growth, off the film's composition, with solid C favoured", "350 to 400 °C": "growth, off the film's composition, with solid C favoured; the deposit rises steeply with a longer dose of [Cu(Me-amd)]2, to several layers", "425 to 475 °C": "unlimited growth, off the film's composition, with solid C favoured", "500 to 550 °C": "unlimited growth, off the film's composition", "575 to 600 °C": "unlimited growth, off the film's composition, with solid AlN favoured", "625 to 650 °C": "unlimited growth, off the film's composition, with solid AlN favoured; a dose converts or removes nearly all of the main solid within reach, so the amounts may depend on that assumed depth"}, "°C": [100, 150, 200, 250, 300, 350, 400], "Cu in a cycle": [0, 0.0072, 0.17, 1.1, 0.16, 0.38, 4.0], "Al in a cycle": [0, 0, 0, 0, 0, 0, 0.034], "Cu from the precursor alone, with no sink for its carbon": [0, 0, 0, 0.12, 0.11, 0.03, 0.097], "Cu from the precursor alone, if its residues can form solids, and its carbon graphite, with no barrier": [0, 0, 0, 0.12, 0.11, 0.03, 0.087], "atoms a nm² in a cycle with longer doses of [Cu(Me-amd)]2": {"325 °C": {"times as long": [1, 10, 100], "Cu": [0.21, 1.0, 8.2]}, "350 °C": {"times as long": [1, 10, 100], "Cu": [0.38, 2.7, 150], "Al": [0, 0, 0.013]}, "375 °C, where a longer dose's amounts are still changing": {"times as long": [1, 10, 100], "Cu": [0.91, 17, 230], "Al": [0, 0.02, 0.087]}, "400 °C": {"times as long": [1, 10, 100], "Cu": [4.0, 190, 270], "Al": [0.034, 0.1, 0.18]}}, "still_changing_in_the_last_cycle": "250 to 275 and 500 °C", "earlier_cycles_that_did_grow_where_the_last_doesn't,_if_ten_or_more": {"100 °C": 11, "125 °C": 10, "150 °C": 21, "175 °C": 13}, "C left in broken ligands by its first dose": [0, 0, 0, 0, 1.2, 5.7, 4.4], "at_175_°C_where_the_cycles_give_no_growth": {"left_on_each_nm2": {"I*": 7.3, "Me-amd*": 3.1, "Cu*": 2.2}, "most_limiting_step": "2 I* → I2(g), in the dose and purge of AlI3. Its barrier on the bare face is 4.01 eV. Made ten times faster both ways, it raises the growth a few cycles later from 0.033 to 0.11, the most of 8 tried that pile up no residue. Over the last 20 of 200 more cycles the mean growth is 0.11 with that haste, and 0.033 without."}}, "optB88-vdW": {"outcomes": {"50 °C": "no growth of CuAl", "75 °C": "no growth of CuAl, with solid AlN favoured", "100 to 150 °C": "no growth of CuAl, with solid C favoured", "175 to 200 °C": "self-limited growth, off the film's composition, with solid C favoured", "225 to 300 °C": "no growth of CuAl, with solid C favoured", "325 to 500 °C": "unlimited growth, off the film's composition, with solid C favoured", "525 to 650 °C": "unlimited growth, off the film's composition"}, "°C": [100, 150, 200, 250, 300, 350, 400], "Cu in a cycle": [0, 0.044, 2.0, 0.019, 0.064, 0.52, 140], "Al in a cycle": [0, 0, 0, 0, 0, 0, 0], "Cu from the precursor alone, with no sink for its carbon": [0, 0, 0.13, 0.022, 0.036, 0.38, 40], "Cu from the precursor alone, if its residues can form solids, and its carbon graphite, with no barrier": [0, 0, 0.13, 0.024, 0.038, 0.32, 43], "still_changing_in_the_last_cycle": "175 to 225 and 300 °C", "earlier_cycles_that_did_grow_where_the_last_doesn't,_if_ten_or_more": {"75 °C": 15, "100 °C": 14, "125 °C": 16, "150 °C": 14, "225 °C": 61, "250 °C": 11, "275 °C": 10, "300 °C": 27}, "C left in broken ligands by its first dose": [0, 0, 0.0064, 12, 9.3, 8.8, 8.4], "at_150_°C_where_the_cycles_give_no_growth": {"left_on_each_nm2": {"Cu*": 8.2, "I*": 7.3, "Me-amd*": 3.1}, "most_limiting_step": "Me-amd* → CH3CNCH3* + CH3N*, in the dose and purge of H2. Its barrier on the bare face is 1.21 eV. Made ten times faster both ways, it raises the growth a few cycles later from 0.044 to 0.25, the most of 13 tried that pile up no residue. Over the last 20 of 200 more cycles the mean growth is 0.25 with that haste, and 0.044 without."}}, "RPBE": {"outcomes": {"50 to 75 °C": "no growth of CuAl", "100 °C": "no growth of CuAl, with solid AlN favoured", "125 to 150 °C": "no growth of CuAl, with solid C favoured", "175 to 225 °C": "self-limited growth, off the film's composition, with solid C favoured", "250 to 650 °C": "unlimited growth, off the film's composition, with solid C favoured"}, "°C": [100, 150, 200, 250, 300, 350, 400], "Cu in a cycle": [0.0065, 0.066, 0.76, 2.4, 4.5, 27, 220], "Al in a cycle": [0, 0, 0, 0, 0, 0, 0], "Cu from the precursor alone, with no sink for its carbon": [0, 0, 0, 0.64, 4.5, 28, 220], "Cu from the precursor alone, if its residues can form solids, and its carbon graphite, with no barrier": [0, 0, 0, 0.64, 4.5, 28, 220], "still_changing_in_the_last_cycle": "100 °C", "earlier_cycles_that_did_grow_where_the_last_doesn't,_if_ten_or_more": {"100 °C": 11, "125 °C": 15, "150 °C": 10}, "C left in broken ligands by its first dose": [0, 0, 0, 0.0051, 0.027, 0, 0], "at_150_°C_where_the_cycles_give_no_growth": {"left_on_each_nm2": {"Cu*": 8.2, "CuI*": 2.9, "Me-amd*": 2.7, "I*": 1.6}, "most_limiting_step": "2 I* → I2(g), in the dose and purge of AlI3. Its barrier on the bare face is 3.15 eV. Made ten times faster both ways, it raises the growth a few cycles later from 0.066 to 0.18, the most of 6 tried that pile up no residue. Over the last 20 of 200 more cycles the mean growth is 0.18 with that haste, and 0.066 without."}}, "rev-vdW-DF2, if every adsorbate crowds every other": {"50 to 150 °C": "no growth of CuAl", "175 to 200 °C": "self-limited growth, off the film's composition", "225 to 650 °C": "unlimited growth, off the film's composition, with solid C favoured"}, "rev-vdW-DF2, if a metal atom can join or leave the film with one halogen, as at a kink": {"50 to 75 °C": "no growth of CuAl", "100 to 150 °C": "no growth of CuAl, with solid C favoured", "175 to 200 °C": "self-limited growth, off the film's composition, with solid C favoured", "225 °C": "unlimited growth, off the film's composition, with solid C favoured", "250 to 300 °C": "no growth of CuAl, with solid C favoured", "325 to 350 °C": "unlimited growth, off the film's composition, with solid C favoured", "375 °C": "growth, off the film's composition, with solid C favoured; the deposit rises steeply with a longer dose of [Cu(Me-amd)]2, to several layers", "400 to 600 °C": "unlimited growth, off the film's composition, with solid C favoured", "625 °C": "the equations couldn't be integrated", "650 °C": "unlimited growth, off the film's composition, with solid C favoured"}}, "one_simulated_cycle": {"about": "Cycle 100 of rev-vdW-DF2's simulation at 200 °C, on each nm². Only the largest amounts are given.", "doses": [{"dose": "[Cu(Me-amd)]2", "gases_given_off_less_taken_up": {"CH3NCCH2(g)": 2.2, "[Cu(Me-amd)]2(g)": -1.2, "HCN(g)": 0.12, "CH2NH(g)": 0.049, "CH3CHNCH3(g)": 0.029, "CH3NC(CH3)NCH2(g)": 0.013, "CH2CNH(g)": 0.0095}, "left_after_its_purge": {"Cu*": 8.1, "I*": 5.7, "Me-amd*": 2.4, "CHCN*": 0.38, "CH2*": 0.37, "CN*": 0.3}, "change_in_solids": {"Cu(s)": 2.5}}, {"dose": "AlI3", "gases_given_off_less_taken_up": {"H2(g)": 3.5, "HCN(g)": 1.5, "Al(Me-amd)I2(g)": 0.18, "AlI3(g)": -0.18, "I2(g)": 0.09, "CH3CHNCH3(g)": 0.0098, "CH2NH(g)": 0.0057}, "left_after_its_purge": {"Cu*": 8.1, "I*": 5.7, "CH3NCCH2*": 2.2, "CN*": 0.9, "CHCN*": 0.38, "CH2*": 0.37}, "change_in_solids": {}}, {"dose": "H2", "gases_given_off_less_taken_up": {"HCN(g)": 0.54, "H2(g)": -0.23, "CH3NH2(g)": 0.022, "CH3CHNCH3(g)": 0.013}, "left_after_its_purge": {"Cu*": 8.1, "I*": 5.7, "CH3NCCH2*": 2.2, "CN*": 0.38, "CHCN*": 0.37, "CH2*": 0.36}, "change_in_solids": {}}]}, "simulated_window_up_to_400_°C": {"rev-vdW-DF2": "none", "r²SCAN+rVV10": "none", "optB88-vdW": "none", "RPBE": "none", "agreement": "No functional has one.", "rev-vdW-DF2, if every adsorbate crowds every other": "none", "rev-vdW-DF2, if a metal atom can join or leave the film with one halogen, as at a kink": "none", "self-limited growth, without the window's other conditions": {"rev-vdW-DF2": "175 to 200 °C", "r²SCAN+rVV10": "200 to 250 and 325 °C", "optB88-vdW": "175 to 200 °C", "RPBE": "175 to 225 °C"}}}